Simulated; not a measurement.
{"formula": "C7H6ClN5", "space_group": "P2_1/c", "property": "electric field gradients and quadrupole couplings", "method": {"name": "r²SCAN+rVV10", "program": "dft", "known_error": "In our tests on 74 crystals, 83 quadrupole couplings of various elements lay typically 10% from the measured ones, and within 25% four times in five, though small ones can be far off."}, "notes": ["The gradients are for atoms at rest. Vzz is the tensor's principal value of largest size. A coupling is the size of eQVzz/h, for the isotope's tabulated quadrupole moment Q (Stone, IAEA, INDC(NDS)-0833, 2021). A site's number counts its element's sites in the structure's order.", "Our tests had no ²H, and no ¹⁴N in a molecule. Where water or a CH₃, NH₃ or NH₄ group turns, a measured coupling is an average, and can be far smaller.", "The remaining notes are on the crystal's structure and ground state.", "In a crystal of molecules, the gap in r²SCAN+rVV10 was typically 35 to 45% narrower than by G₀W₀ in our tests."], "caution": "Some of these results are doubtful; see the notes after them.", "values": {"sites": {"C1": {"Vzz_1e21_V_per_m2": 2.51, "asymmetry": 0.38}, "C2": {"Vzz_1e21_V_per_m2": -3.24, "asymmetry": 0.76}, "C3": {"Vzz_1e21_V_per_m2": 3.31, "asymmetry": 0.1}, "C4": {"Vzz_1e21_V_per_m2": -2.5, "asymmetry": 0.98}, "C5": {"Vzz_1e21_V_per_m2": 3.07, "asymmetry": 0.05}, "C6": {"Vzz_1e21_V_per_m2": 2.99, "asymmetry": 0.34}, "C7": {"Vzz_1e21_V_per_m2": -1.84, "asymmetry": 0.45}, "H1": {"Vzz_1e21_V_per_m2": 2.86, "asymmetry": 0.07, "isotope": "2H", "quadrupole_coupling_size_MHz": 0.198, "highest_NQR_line_MHz": 0.152}, "H2": {"Vzz_1e21_V_per_m2": 2.87, "asymmetry": 0.04, "isotope": "2H", "quadrupole_coupling_size_MHz": 0.198, "highest_NQR_line_MHz": 0.15}, "H3": {"Vzz_1e21_V_per_m2": 2.92, "asymmetry": 0.05, "isotope": "2H", "quadrupole_coupling_size_MHz": 0.202, "highest_NQR_line_MHz": 0.154}, "H4": {"Vzz_1e21_V_per_m2": 2.82, "asymmetry": 0.07, "isotope": "2H", "quadrupole_coupling_size_MHz": 0.195, "highest_NQR_line_MHz": 0.15}, "H5": {"Vzz_1e21_V_per_m2": 3.05, "asymmetry": 0.21, "isotope": "2H", "quadrupole_coupling_size_MHz": 0.211, "highest_NQR_line_MHz": 0.169}, "H6": {"Vzz_1e21_V_per_m2": 3.06, "asymmetry": 0.21, "isotope": "2H", "quadrupole_coupling_size_MHz": 0.212, "highest_NQR_line_MHz": 0.17}, "N1": {"Vzz_1e21_V_per_m2": -8.33, "asymmetry": 0.99, "isotope": "14N", "quadrupole_coupling_size_MHz": 4.12, "highest_NQR_line_MHz": 4.11}, "N2": {"Vzz_1e21_V_per_m2": -8.37, "asymmetry": 0.29, "isotope": "14N", "quadrupole_coupling_size_MHz": 4.14, "highest_NQR_line_MHz": 3.4}, "N3": {"Vzz_1e21_V_per_m2": -9.02, "asymmetry": 0.4, "isotope": "14N", "quadrupole_coupling_size_MHz": 4.46, "highest_NQR_line_MHz": 3.79}, "N4": {"Vzz_1e21_V_per_m2": -8.16, "asymmetry": 0.46, "isotope": "14N", "quadrupole_coupling_size_MHz": 4.03, "highest_NQR_line_MHz": 3.49}, "N5": {"Vzz_1e21_V_per_m2": 7.46, "asymmetry": 0.75, "isotope": "14N", "quadrupole_coupling_size_MHz": 3.68, "highest_NQR_line_MHz": 3.46}, "Cl": {"Vzz_1e21_V_per_m2": 35.8, "asymmetry": 0.1, "Vzz_axis": "towards a neighbouring C", "isotope": "35Cl", "quadrupole_coupling_size_MHz": 70.6, "highest_NQR_line_MHz": 35.4}}}, "structure": {"cell": {"a": 10.248, "b": 7.495, "c": 11.47, "beta": 113.03}, "sites": [["C", "4e", 0.1052, 0.0257, 0.2134], ["C", "4e", 0.1396, 0.1168, 0.1238], ["C", "4e", 0.1733, 0.634, 0.7625], ["C", "4e", 0.2429, 0.0495, 0.0848], ["C", "4e", 0.2718, 0.7051, 0.72], ["C", "4e", 0.3064, 0.6138, 0.6311], ["C", "4e", 0.3633, 0.2063, 0.5118], ["H", "4e", 0.0261, 0.0799, 0.2444], ["H", "4e", 0.1493, 0.7032, 0.8346], ["H", "4e", 0.3223, 0.6691, 0.2575], ["H", "4e", 0.3835, 0.6663, 0.5971], ["H", "4e", 0.3721, 0.1146, 0.6827], ["H", "4e", 0.4643, -0.0088, 0.6088], ["N", "4e", 0.2829, 0.0558, 0.8913], ["N", "4e", 0.2855, 0.1417, -0.0025], ["N", "4e", 0.3532, 0.1541, 0.8455], ["N", "4e", 0.3908, 0.0863, 0.6036], ["N", "4e", 0.4053, 0.1982, 0.4153], ["Cl", "4e", 0.0538, 0.1867, 0.5597]], "relaxed_in": "r²SCAN+rVV10", "starting_structure": "a measured one from the Crystallography Open Database"}, "ground_state": {"method": "r²SCAN+rVV10", "program": "dft", "energy_above_hull_meV_per_atom": 329, "magnetic_order": "none"}, "notes_on_the_results": {"notes": ["Among the atoms of Cl, Vzz lies along 2 different directions.", "By Löwdin's projections, Cl's p orbital along the axis of Vzz holds 1.26 electrons, and the two across it 1.93 each on average. These counts move charge from anions to cations, so they compare only between sites with like neighbours, and to about 0.03 electron. In our tests such counts followed large changes of a gradient, but not always those of about 10%.", "Where the asymmetry is near 1, Vzz's sign and axis say little.", "The remaining notes are on the crystal's structure and ground state.", "Its volume ends 10% smaller than in the measured structure from which it began. The calculation leaves out thermal and zero-point expansion."]}, "run_times": {"this_property": ["r²SCAN+rVV10 single point with electric field gradients (76 atoms, 48 k-points): 24 s on 16 vCPUs (Intel Xeon).", "r²SCAN+rVV10 single point (76 atoms, 48 k-points): 41 s on 16 vCPUs (Intel Xeon).", "Together these used 17 vCPU-minutes."]}}